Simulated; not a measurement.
{"formula": "UHSeS", "space_group": "R3m", "property": "band gap", "method": {"name": "HSE06, without phonons or spin–orbit coupling", "program": "dft", "known_error": "We have no test on such magnets, and in our tests on four magnetic dioxides of actinides HSE06 missed the measured gap by 0.3 eV on average."}, "notes": ["HSE06's band edges were sought on its k-mesh, at points where the ground state's bands lie at or near their edges, and where its own levels pointed to a narrower gap. So a place that symmetry doesn't fix is usually taken from those bands, and is only rough.", "HSE06 with spin–orbit coupling isn't set up here for magnets.", "Spin–orbit coupling, which is left out, splits a partly filled f shell, and may change this gap markedly.", "Coordinates of k are in the reciprocal axes of the conventional cell.", "The remaining notes are on the crystal's structure and ground state.", "A partly filled 5f shell has several states in r²SCAN, and a calculation can end in one that is up to 0.1 eV per atom above the lowest, with another gap and another ranking of the magnetic orders.", "The ground state's moments on uranium are the spins alone, without the orbital moments that spin–orbit coupling brings. The real moments on uranium, and their order, may be quite different, or they may vanish.", "r²SCAN puts the filled 5f levels of uranium too high and the empty ones too low, so the real gap may be much wider than r²SCAN's.", "r²SCAN+rVV10 can choose the wrong magnetic order, or give one to a crystal that really has none."], "caution": "The crystal's structure or ground state is in some doubt; see the notes after the results.", "values": {"band_gap_eV": 1.9, "gap_type": "direct", "valence_top_at": "near k = (0.17, 0.17, 0)", "conduction_bottom_at": "near k = (0.17, 0.17, 0)", "least_direct_gap_eV": 1.9, "band_gap_with_spin_orbit_eV": null}, "structure": {"cell": {"a": 3.768, "c": 19.203}, "sites": [["U", "3a", 0, 0, 0], ["H", "3a", 0, 0, 0.3359], ["Se", "3a", 0, 0, 0.7606], ["S", "3a", 0, 0, 0.5838]], "relaxed_in": "r²SCAN+rVV10", "starting_structure": "a calculated one from the Alexandria database"}, "ground_state": {"method": "r²SCAN+rVV10", "program": "dft", "energy_above_hull_meV_per_atom": 169, "band_gap_eV": 0.27, "band_gap_with_spin_orbit_eV": 0.0, "magnetic_order": "ferromagnetic", "kind_of_order_is_decided_in_this_method": false}, "notes_on_the_results": {"notes": ["Both edges belong to the majority spin.", "The conduction bands are as low at a point near k = (0.34, 0.32, 0.34), to within 0.01 eV.", "The remaining notes are on the crystal's structure and ground state.", "The magnetic order is undecided, since the lowest states are too close to rank with confidence."]}, "run_times": {"this_property": ["HSE06 single point with band energies, 2 runs (4 atoms, 108 k-points, bands at 5 k-points, spin-polarised): 43 s to 2.1 min each on 16 vCPUs (Intel Xeon).", "PBEsol+U single point, 2 runs (4 atoms, 32 k-points, spin-polarised): 7 to 8 s each on 4 vCPUs (Intel Xeon).", "PBEsol+U search for the lowest filling of the orbitals (4 atoms, 32 k-points, spin-polarised, light settings): 47 s on 4 vCPUs (Intel Xeon).", "Together these used 49 vCPU-minutes."]}}